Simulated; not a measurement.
{"material": "amorphous SiO₂/largely crystalline HfO₂ with an oxide layer of 75% Sn and 25% Nb", "family": "dipole layers between amorphous silica and largely crystalline hafnia", "design": {"dopant": "Sn", "codopant": "Nb", "share": 25}, "added_cations_1e14_per_cm2": {"Nb": 1.81, "Sn": 5.44}, "method": "Learned potentials made this structure. NEP89 quenched the two films, and PET-MAD relaxed them, and then, with every mass set to 25 u, melted the middle of the stack at 5000 K, held it at 3200 K for 4.5 ps, cooled it to 1400 K in 9 ps and then to 100 K, and relaxed it. r²SCAN at 500 eV (PAW, Γ point, dipole correction) then relaxed it for up to 12 steps, towards 0.12 eV/Å. Atoms tagged 0 stayed where the potentials put them, and those tagged 2 moved as one body. The undoped stacks' and crystalline oxides' values were calculated beforehand in the DFT code, with the same PAW files. A threshold shift is the vacuum step of a blank, which is the same stack with a layer of HfO₂, less this stack's.", "check_against_measurements": "This method missed its check: for six elements, differences between mean shifts were 0.32 V off, where 0.25 was allowed and predicting no change gives 0.44. That supports a large change's direction, and not its size. The other quantities are unchecked. No measured shift was compared for Nb. No measured shift was compared for Sn.", "limits": "There is no silicon channel, gate metal or fixed charge, and the layer was put at the interface by hand. The potentials have no explicit long-range electrostatics. PET-MAD's energies favour large dipoles more than r²SCAN's do, so it probably exaggerates differences between layers. The slab's free faces can set its gap. The melt's height is fixed by an assumed volume for each oxide, which the added thickness mostly repeats.", "note": "This is one small glass. Its step scatters from glass to glass by 0.6 to 1.2 V, depending on the layer, so only the mean of many is a prediction. A state's shares are as the DFT code divides it among the atoms, and another division would give other shares.", "zero_of_the_shifts": "The blank only adds HfO₂ to HfO₂, which should shift nothing, yet its vacuum step lies 0.26 ± 0.05 V from that of the stack with no layer, for an unknown cause. So the zero of these shifts is unsure by about that much, and those from the blank were mostly more negative than the measured ones. This layer's mean shift is negative from the blank and positive from the stack with no layer, so the calculation doesn't show which way it moves a threshold.", "threshold_shift_of_all_cells_V": {"mean": -0.129, "standard_error": 0.076, "cells": 112, "mean_from_the_stack_with_no_layer": 0.129}, "r2SCAN": {"vacuum_step_hafnia_less_silica_eV": -0.753, "slab_gap_eV": 2.469, "highest_filled_state_shares": {"Si": 0.0, "O": 0.95, "Hf": 0.05, "Sn": 0.0, "Nb": 0.0}, "lowest_empty_state_shares": {"Si": 0.03, "O": 0.58, "Hf": 0.02, "Sn": 0.34, "Nb": 0.03}, "threshold_shift_V": -0.873, "largest_force_left_eV_per_angstrom": 0.067, "dopants": {"Nb": {"effective_coordination_number": 4.15, "oxygen_bond_angstrom": 1.879, "share_of_its_oxygens_on_Si": 0.22, "share_of_its_oxygens_on_Hf": 0.44}, "Sn": {"effective_coordination_number": 4.42, "oxygen_bond_angstrom": 1.999, "share_of_its_oxygens_on_Si": 0.58, "share_of_its_oxygens_on_Hf": 0.42}}, "Si_O_Si_bridges": 40, "oxygens_on_one_Si": 16, "O_O_bonds": 0}, "structure_from_the_learned_potentials": {"cell_angstrom": [10.5, 10.5, 30.0], "elements": "Si Si O O Si O O Si O Si Si Si O O O O Si Si O O O O Si O O O O O Si O Si O O O O O Si O Si O Si O O O O O O O O O Si O Si Si Si Si O Si O O O O O Si Si O O O O O O Si O O O O O O Hf O O O O O Hf O O Hf O Hf O O Hf O O O Hf Hf O Hf Hf O O Hf O O O O Hf Hf O Hf Hf Hf O O O O Hf O O O O O O O Hf O Hf Hf O O Hf O O O O Hf Hf Hf O Hf O O Sn O O O Sn Sn Sn Sn O Nb O O O O Nb O O O O O Sn O O O O", "tags": "1001111011100101110100101010010110101001110001111110100011100001001110101122122121122222211111211212222112122221212111122211111121222121212111221111111111111111111111111", "positions_angstrom": [[5.699, 3.405, 13.531], [10.06, 7.42, 6.554], [2.42, 7.739, 7.692], [3.409, 7.978, 10.051], [1.328, 3.335, 16.257], [0.862, 3.594, 9.734], [4.467, 4.441, 13.446], [6.4, 3.985, 7.1], [5.385, 6.815, 14.193], [5.878, 0.514, 12.726], [6.383, 0.03, 15.655], [7.18, 6.887, 6.248], [9.618, 8.591, 7.606], [0.534, 9.552, 10.076], [2.889, 2.609, 8.616], [0.195, 0.122, 12.502], [1.913, 4.382, 10.755], [7.722, 3.603, 9.779], [6.654, 5.325, 6.158], [1.65, 5.993, 10.871], [2.307, 5.9, 5.897], [6.117, 7.909, 5.517], [4.081, 5.981, 13.801], [0.992, 3.598, 7.09], [6.422, 4.167, 10.66], [8.722, 7.001, 5.688], [9.584, 8.234, 11.972], [6.251, 1.048, 8.664], [8.091, 9.01, 7.97], [1.017, 4.629, 17.203], [3.432, 8.661, 8.542], [2.271, 0.937, 10.739], [2.393, 1.491, 14.012], [0.709, 1.144, 8.538], [4.568, 10.042, 12.884], [4.889, 4.062, 7.67], [8.726, 7.166, 12.856], [2.571, 5.163, 8.371], [4.986, 8.916, 6.142], [1.696, 8.405, 12.051], [1.58, 0.158, 9.498], [5.414, 2.072, 12.663], [0.806, 8.001, 5.65], [0.138, 6.085, 7.315], [6.625, 2.439, 6.519], [8.77, 4.341, 10.822], [6.628, 0.246, 11.327], [9.577, 5.893, 13.436], [8.101, 2.011, 9.923], [7.11, 4.137, 13.154], [2.589, 7.263, 11.297], [2.778, 10.134, 8.535], [0.331, 9.216, 11.668], [1.266, 2.675, 8.425], [3.678, 4.028, 8.736], [6.469, 0.862, 7.039], [3.544, 4.226, 10.371], [7.486, 4.867, 11.734], [6.686, 9.048, 16.244], [7.447, 4.266, 8.3], [7.717, 10.283, 6.983], [4.834, 8.659, 7.748], [3.55, 8.438, 5.455], [7.249, 0.606, 9.874], [1.484, 5.181, 7.145], [7.299, 7.582, 7.733], [3.057, 5.998, 15.086], [7.968, 9.704, 9.442], [8.007, 7.959, 14.05], [5.354, 0.035, 6.114], [3.547, 6.699, 12.467], [2.321, 7.546, 6.078], [2.475, 9.902, 18.935], [7.404, 6.266, 18.76], [3.624, 4.411, 24.494], [6.07, 7.905, 24.541], [7.799, 0.929, 20.804], [6.39, 6.153, 22.729], [7.506, 0.905, 23.009], [3.041, 5.624, 18.698], [3.669, 6.15, 22.533], [9.706, 10.327, 15.604], [2.475, 7.995, 20.819], [8.923, 9.653, 22.532], [7.507, 4.404, 23.015], [8.877, 7.905, 24.49], [3.623, 0.906, 24.484], [2.258, 7.902, 23.011], [6.065, 0.901, 24.534], [1.108, 4.392, 19.257], [4.827, 1.916, 18.212], [0.548, 3.772, 14.89], [8.865, 9.585, 20.367], [7.885, 5.717, 16.048], [8.871, 0.907, 24.486], [9.436, 1.19, 18.72], [1.102, 8.24, 19.291], [10.171, 6.153, 24.118], [9.59, 7.972, 19.313], [2.258, 4.404, 23.015], [4.923, 9.651, 24.113], [6.388, 2.655, 22.727], [1.143, 9.654, 22.731], [7.593, 4.459, 17.786], [4.75, 0.412, 15.772], [6.069, 4.4, 24.545], [2.97, 3.215, 16.123], [8.917, 2.658, 22.533], [4.92, 6.152, 24.121], [2.255, 0.905, 23.013], [3.668, 2.661, 22.534], [8.918, 6.208, 20.265], [7.51, 7.903, 23.014], [3.823, 2.617, 20.366], [1.139, 6.152, 22.724], [0.294, 9.992, 20.312], [7.128, 1.015, 16.736], [7.715, 7.898, 20.911], [8.795, 2.762, 20.306], [8.875, 4.411, 24.491], [3.671, 9.651, 22.528], [1.138, 2.654, 22.724], [2.499, 0.951, 20.885], [4.972, 7.618, 20.144], [2.468, 4.395, 20.91], [9.354, 4.486, 18.948], [1.109, 0.997, 19.123], [0.394, 9.693, 17.761], [10.17, 9.652, 24.12], [3.981, 5.865, 20.487], [0.82, 7.901, 24.541], [0.814, 0.905, 24.542], [4.92, 2.654, 24.12], [5.022, 4.253, 20.344], [0.818, 4.401, 24.541], [7.928, 4.468, 20.98], [3.627, 7.904, 24.483], [3.814, 9.708, 20.351], [10.169, 2.654, 24.118], [6.275, 8.042, 18.719], [2.421, 2.684, 18.898], [6.42, 0.845, 19.061], [6.394, 9.652, 22.721], [8.917, 6.155, 22.532], [9.772, 5.269, 15.304], [7.582, 6.462, 11.899], [5.11, 9.729, 18.745], [5.808, 2.851, 15.054], [6.776, 7.261, 15.42], [3.378, 10.384, 14.403], [1.432, 1.686, 12.333], [3.326, 6.52, 16.957], [6.778, 0.252, 14.083], [0.432, 8.929, 16.095], [0.283, 2.73, 20.176], [8.767, 3.408, 16.406], [5.256, 7.131, 17.094], [7.552, 9.64, 18.834], [4.728, 2.841, 16.622], [5.072, 0.97, 20.587], [2.046, 9.16, 15.085], [0.507, 6.164, 20.002], [10.203, 7.23, 15.851], [0.764, 1.931, 16.913], [9.219, 1.44, 16.745], [5.533, 4.355, 17.236], [1.617, 3.616, 12.17], [1.827, 7.7, 17.408], [7.276, 2.756, 18.86]]}, "structure_after_r2SCAN": {"cell_angstrom": [10.5, 10.5, 30.0], "elements": "Si Si O O Si O O Si O Si Si Si O O O O Si Si O O O O Si O O O O O Si O Si O O O O O Si O Si O Si O O O O O O O O O Si O Si Si Si Si O Si O O O O O Si Si O O O O O O Si O O O O O O Hf O O O O O Hf O O Hf O Hf O O Hf O O O Hf Hf O Hf Hf O O Hf O O O O Hf Hf O Hf Hf Hf O O O O Hf O O O O O O O Hf O Hf Hf O O Hf O O O O Hf Hf Hf O Hf O O Sn O O O Sn Sn Sn Sn O Nb O O O O Nb O O O O O Sn O O O O", "tags": "1001111011100101110100101010010110101001110001111110100011100001001110101122122121122222211111211212222112122221212111122211111121222121212111221111111111111111111111111", "positions_angstrom": [[6.081, 3.647, 13.602], [10.06, 7.42, 6.554], [2.42, 7.739, 7.692], [3.448, 7.987, 10.037], [1.858, 3.88, 16.259], [0.891, 3.605, 9.736], [4.877, 4.708, 13.538], [6.4, 3.985, 7.1], [5.575, 7.22, 14.054], [6.185, 0.741, 12.811], [6.83, 0.411, 15.716], [7.18, 6.887, 6.248], [9.618, 8.591, 7.606], [0.619, 9.614, 10.115], [2.889, 2.609, 8.616], [0.41, 0.192, 12.571], [1.934, 4.408, 10.758], [7.792, 3.673, 9.776], [6.654, 5.325, 6.158], [1.703, 6.019, 10.881], [2.307, 5.9, 5.897], [6.117, 7.909, 5.517], [4.349, 6.231, 13.767], [0.992, 3.598, 7.09], [6.561, 4.279, 10.718], [8.722, 7.001, 5.688], [9.66, 8.426, 11.928], [6.251, 1.048, 8.664], [8.091, 9.01, 7.97], [1.864, 5.192, 17.25], [3.432, 8.661, 8.542], [2.376, 0.999, 10.712], [2.678, 1.761, 14.005], [0.709, 1.144, 8.538], [4.88, 10.295, 13.062], [4.889, 4.062, 7.67], [8.829, 7.374, 12.82], [2.571, 5.163, 8.371], [4.986, 8.916, 6.142], [1.79, 8.413, 12.076], [1.632, 0.211, 9.505], [5.721, 2.299, 12.782], [0.806, 8.001, 5.65], [0.138, 6.085, 7.315], [6.625, 2.439, 6.519], [8.909, 4.469, 10.694], [6.802, 0.407, 11.364], [9.742, 6.151, 13.402], [8.157, 2.081, 9.861], [7.489, 4.318, 13.134], [2.661, 7.277, 11.299], [2.778, 10.134, 8.535], [0.479, 9.301, 11.706], [1.266, 2.675, 8.425], [3.678, 4.028, 8.736], [6.469, 0.862, 7.039], [3.564, 4.227, 10.364], [7.701, 5.027, 11.679], [7.072, 9.395, 16.296], [7.447, 4.266, 8.3], [7.717, 10.283, 6.983], [4.834, 8.659, 7.748], [3.55, 8.438, 5.455], [7.311, 0.668, 9.852], [1.484, 5.181, 7.145], [7.299, 7.582, 7.733], [3.357, 6.289, 15.062], [7.984, 9.736, 9.432], [8.141, 8.203, 14.001], [5.354, 0.035, 6.114], [3.698, 6.717, 12.391], [2.321, 7.546, 6.078], [2.999, 10.395, 18.926], [7.853, 6.818, 18.767], [4.208, 4.921, 24.51], [6.653, 8.416, 24.558], [8.357, 1.425, 20.81], [6.973, 6.664, 22.746], [8.089, 1.416, 23.026], [3.529, 6.21, 18.829], [4.252, 6.661, 22.55], [10.165, 10.831, 15.627], [3.035, 8.51, 20.83], [9.506, 10.163, 22.549], [8.09, 4.915, 23.032], [9.46, 8.416, 24.507], [4.206, 1.417, 24.501], [2.841, 8.413, 23.028], [6.648, 1.411, 24.551], [1.683, 4.91, 19.323], [5.359, 2.393, 18.274], [0.977, 4.378, 14.993], [9.387, 10.061, 20.375], [8.147, 6.168, 16.067], [9.454, 1.418, 24.502], [9.933, 1.695, 18.724], [1.632, 8.745, 19.311], [10.754, 6.664, 24.135], [10.131, 8.476, 19.289], [2.841, 4.915, 23.032], [5.506, 10.162, 24.13], [6.972, 3.166, 22.744], [1.726, 10.164, 22.748], [8.032, 4.985, 17.864], [5.2, 0.823, 15.877], [6.652, 4.911, 24.562], [3.452, 3.547, 16.018], [9.5, 3.169, 22.55], [5.503, 6.662, 24.138], [2.838, 1.416, 23.03], [4.251, 3.172, 22.551], [9.442, 6.735, 20.274], [8.093, 8.413, 23.031], [4.39, 3.124, 20.386], [1.722, 6.663, 22.741], [0.821, 10.501, 20.308], [7.631, 1.394, 16.751], [8.34, 8.386, 20.976], [9.335, 3.261, 20.312], [9.458, 4.921, 24.508], [4.254, 10.161, 22.545], [1.721, 3.164, 22.74], [3.048, 1.458, 20.877], [5.527, 8.147, 20.079], [3.038, 4.89, 20.933], [9.872, 5.012, 18.887], [1.645, 1.501, 19.138], [0.903, 10.205, 17.754], [10.753, 10.163, 24.137], [4.579, 6.407, 20.525], [1.403, 8.412, 24.558], [1.397, 1.416, 24.559], [5.503, 3.164, 24.136], [5.576, 4.769, 20.327], [1.401, 4.912, 24.558], [8.486, 4.975, 20.965], [4.21, 8.415, 24.5], [4.349, 10.214, 20.352], [10.752, 3.164, 24.134], [6.682, 8.57, 18.52], [2.989, 3.196, 18.904], [6.968, 1.324, 19.094], [6.977, 10.162, 22.738], [9.5, 6.666, 22.549], [10.016, 5.705, 15.284], [7.743, 6.622, 11.836], [5.603, 10.27, 18.711], [6.302, 3.173, 15.135], [6.901, 7.596, 15.392], [3.769, 10.784, 14.587], [1.642, 1.727, 12.362], [3.533, 6.773, 16.946], [7.167, 0.535, 14.121], [0.807, 9.343, 16.141], [0.82, 3.238, 20.176], [9.17, 3.913, 16.403], [5.48, 7.553, 17.004], [8.037, 10.076, 18.858], [5.19, 3.267, 16.674], [5.632, 1.456, 20.624], [2.404, 9.532, 15.123], [1.016, 6.659, 20.067], [10.556, 7.629, 15.822], [1.212, 2.538, 16.965], [9.703, 1.948, 16.762], [5.943, 4.818, 17.242], [1.624, 3.659, 12.175], [2.189, 8.127, 17.407], [7.786, 3.248, 18.875]]}, "run_times": ["melt and quench of 2 cells with the learned potential PET-MAD, 64 runs (169 atoms): 3,264 to 5,570 s each on 4 vCPUs (AMD EPYC, Intel Xeon).", "r²SCAN relaxation, 126 runs (169 atoms): 157 to 1,310 s each on 16 vCPUs (AMD EPYC, Intel Xeon).", "HSE06 single point, 3 runs (169 atoms): 434 to 859 s each on 16 vCPUs (AMD EPYC, Intel Xeon)."]}